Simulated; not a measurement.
{"series": "Ions by the loss of Br from MBr2(CO), in the gas", "what_changes": "the central atom, M", "about": "These values are gathered from the members' own records, and the series may have further members that aren't given here. A pair of members is compared in the methods that have both. The methods disagree on it if two put it in opposite orders, each by more than any stated margin, and it's otherwise too close to tell if one is within that margin. Signs are counted likewise. A percentage is null where the mean size is within the margin. Agreement between methods doesn't show that they're right.", "quantities": [{"quantity": "the threshold at 0 K of dissociative attachment, with the electron on what is lost, in eV", "methods_and_checks": ["A threshold is the least energy that an electron has to bring for the parts at rest, with no barrier or resonance calculated, and a negative one means that the step gives out energy. Single points in PySCF, in a triple-zeta basis with diffuse functions (quadruple zeta for CCSD(T)), on ωB97X-D3(BJ) structures, with a shared spin–orbit shift and, unless the value is vertical, zero-point energy. A member may never have been made. Each ion has the lowest form that any start reached. Other isomers weren't searched for, and may lie lower. Thresholds of attachment aren't checked against measurements."], "members": [{"member": "e⁻ + MoBr2(CO) → MoBr(CO) + Br⁻", "ωB97M-V": -0.28, "PBE0-D3(BJ)": -0.27, "r²SCAN-D4": -0.27, "B2GP-PLYP-D3(BJ)": -0.2, "CCSD(T)": -0.33}, {"member": "e⁻ + FeBr2(CO) → FeBr(CO) + Br⁻", "ωB97M-V": -0.21, "PBE0-D3(BJ)": -0.34, "r²SCAN-D4": -0.53, "B2GP-PLYP-D3(BJ)": -0.56, "CCSD(T)": -0.26}, {"member": "e⁻ + RuBr2(CO) → RuBr(CO) + Br⁻", "note": "The doublet of RuBr(CO) lies too close to its quartet to be sure of its spin.", "ωB97M-V": -0.41, "PBE0-D3(BJ)": -0.29, "r²SCAN-D4": -0.13, "B2GP-PLYP-D3(BJ)": -0.32, "CCSD(T)": -0.41}, {"member": "e⁻ + PtBr2(CO) → PtBr(CO) + Br⁻", "ωB97M-V": -1.31, "PBE0-D3(BJ)": -1.05, "r²SCAN-D4": -0.86, "B2GP-PLYP-D3(BJ)": -0.99, "CCSD(T)": -1.07}], "agreement": {"margin": 0.05, "all methods": {"on_each_member's_sign": {"agree": 4, "disagree": 0}, "on_each_pair's_order": {"agree": 3, "disagree": 3}}, "PBE0-D3(BJ) against ωB97M-V": {"on_each_member's_sign": {"agree": 4, "disagree": 0}, "on_each_pair's_order": {"agree": 3, "disagree": 1, "too_close_to_tell": 2}, "mean_difference": 0.065, "mean_absolute_difference_as_percent_of_the_mean_size": 23.5, "mean_absolute_difference_in_changes_between_members_as_percent_of_their_mean_size": 37.3}, "r²SCAN-D4 against ωB97M-V": {"on_each_member's_sign": {"agree": 4, "disagree": 0}, "on_each_pair's_order": {"agree": 3, "disagree": 3}, "mean_difference": 0.105, "mean_absolute_difference_as_percent_of_the_mean_size": 48.0, "mean_absolute_difference_in_changes_between_members_as_percent_of_their_mean_size": 75.2}, "B2GP-PLYP-D3(BJ) against ωB97M-V": {"on_each_member's_sign": {"agree": 4, "disagree": 0}, "on_each_pair's_order": {"agree": 4, "disagree": 2}, "mean_difference": 0.035, "mean_absolute_difference_as_percent_of_the_mean_size": 38.0, "mean_absolute_difference_in_changes_between_members_as_percent_of_their_mean_size": 58.9}, "CCSD(T) against ωB97M-V": {"on_each_member's_sign": {"agree": 4, "disagree": 0}, "on_each_pair's_order": {"agree": 6, "disagree": 0}, "mean_difference": 0.035, "mean_absolute_difference_as_percent_of_the_mean_size": 15.4, "mean_absolute_difference_in_changes_between_members_as_percent_of_their_mean_size": 26.8}}}, {"quantity": "the threshold at 0 K of dissociative ionisation, in eV", "methods_and_checks": ["A threshold is the least energy that an electron has to bring for the parts at rest, with no barrier or resonance calculated, and a negative one means that the step gives out energy. Single points in PySCF, in a triple-zeta basis with diffuse functions (quadruple zeta for CCSD(T)), on ωB97X-D3(BJ) structures, with a shared spin–orbit shift and, unless the value is vertical, zero-point energy. A member may never have been made. Each ion has the lowest form that any start reached. Other isomers weren't searched for, and may lie lower. The check that follows covers only the members that are marked as within it. On 16 measured thresholds of dissociative ionisation (of halomethanes, three hydrides and three carbonyls), ωB97M-V is off by a mean of 0.25 eV (2.1%), which passes the limit of 3% that was set beforehand, as do its trends."], "members": [{"member": "e⁻ + MoBr2(CO) → MoBr(CO)⁺ + Br + 2 e⁻", "ωB97M-V": 10.83, "PBE0-D3(BJ)": 10.99, "r²SCAN-D4": 11.13, "B2GP-PLYP-D3(BJ)": 10.94, "CCSD(T)": 10.92}, {"member": "e⁻ + FeBr2(CO) → FeBr(CO)⁺ + Br + 2 e⁻", "ωB97M-V": 11.03, "PBE0-D3(BJ)": 11.11, "r²SCAN-D4": 11.32, "B2GP-PLYP-D3(BJ)": 11.04, "CCSD(T)": 11.1}, {"member": "e⁻ + PtBr2(CO) → PtBr(CO)⁺ + Br + 2 e⁻", "ωB97M-V": 11.6, "PBE0-D3(BJ)": 11.84, "r²SCAN-D4": 12.02, "B2GP-PLYP-D3(BJ)": 11.78, "CCSD(T)": 11.69}], "agreement": {"margin": 0.05, "all methods": {"on_each_member's_sign": {"agree": 3, "disagree": 0}, "on_each_pair's_order": {"agree": 3, "disagree": 0}}, "PBE0-D3(BJ) against ωB97M-V": {"on_each_member's_sign": {"agree": 3, "disagree": 0}, "on_each_pair's_order": {"agree": 3, "disagree": 0}, "mean_difference": 0.16, "mean_absolute_difference_as_percent_of_the_mean_size": 1.4, "mean_absolute_difference_in_changes_between_members_as_percent_of_their_mean_size": 20.8}, "r²SCAN-D4 against ωB97M-V": {"on_each_member's_sign": {"agree": 3, "disagree": 0}, "on_each_pair's_order": {"agree": 3, "disagree": 0}, "mean_difference": 0.337, "mean_absolute_difference_as_percent_of_the_mean_size": 3.0, "mean_absolute_difference_in_changes_between_members_as_percent_of_their_mean_size": 16.9}, "B2GP-PLYP-D3(BJ) against ωB97M-V": {"on_each_member's_sign": {"agree": 3, "disagree": 0}, "on_each_pair's_order": {"agree": 3, "disagree": 0}, "mean_difference": 0.1, "mean_absolute_difference_as_percent_of_the_mean_size": 0.9, "mean_absolute_difference_in_changes_between_members_as_percent_of_their_mean_size": 22.1}, "CCSD(T) against ωB97M-V": {"on_each_member's_sign": {"agree": 3, "disagree": 0}, "on_each_pair's_order": {"agree": 3, "disagree": 0}, "mean_difference": 0.0833, "mean_absolute_difference_as_percent_of_the_mean_size": 0.7, "mean_absolute_difference_in_changes_between_members_as_percent_of_their_mean_size": 2.6}}}, {"quantity": "the threshold at 0 K of dissociative attachment, with the electron on what remains, in eV", "methods_and_checks": ["A threshold is the least energy that an electron has to bring for the parts at rest, with no barrier or resonance calculated, and a negative one means that the step gives out energy. Single points in PySCF, in a triple-zeta basis with diffuse functions (quadruple zeta for CCSD(T)), on ωB97X-D3(BJ) structures, with a shared spin–orbit shift and, unless the value is vertical, zero-point energy. A member may never have been made. Each ion has the lowest form that any start reached. Other isomers weren't searched for, and may lie lower. Thresholds of attachment aren't checked against measurements."], "members": [{"member": "e⁻ + MoBr2(CO) → MoBr(CO)⁻ + Br", "ωB97M-V": 1.56, "PBE0-D3(BJ)": 1.46, "r²SCAN-D4": 1.48, "B2GP-PLYP-D3(BJ)": 1.64, "CCSD(T)": 1.36}, {"member": "e⁻ + FeBr2(CO) → FeBr(CO)⁻ + Br", "note": "In ωB97M-V, FeBr(CO)⁻ is a mixture of spins (⟨S²⟩ is 2.44, against 2.00 for a pure triplet), and no energy is corrected for that.", "ωB97M-V": 1.57, "PBE0-D3(BJ)": 1.54, "r²SCAN-D4": 1.31, "B2GP-PLYP-D3(BJ)": 1.66, "CCSD(T)": 1.3}, {"member": "e⁻ + PtBr2(CO) → PtBr(CO)⁻ + Br", "ωB97M-V": -1.43, "PBE0-D3(BJ)": -1.29, "r²SCAN-D4": -1.24, "B2GP-PLYP-D3(BJ)": -1.59, "CCSD(T)": -1.58}], "agreement": {"margin": 0.05, "all methods": {"on_each_member's_sign": {"agree": 3, "disagree": 0}, "on_each_pair's_order": {"agree": 2, "disagree": 1}}, "PBE0-D3(BJ) against ωB97M-V": {"on_each_member's_sign": {"agree": 3, "disagree": 0}, "on_each_pair's_order": {"agree": 2, "disagree": 0, "too_close_to_tell": 1}, "mean_difference": 0.00333, "mean_absolute_difference_as_percent_of_the_mean_size": 5.9, "mean_absolute_difference_in_changes_between_members_as_percent_of_their_mean_size": 8.0}, "r²SCAN-D4 against ωB97M-V": {"on_each_member's_sign": {"agree": 3, "disagree": 0}, "on_each_pair's_order": {"agree": 2, "disagree": 0, "too_close_to_tell": 1}, "mean_difference": -0.05, "mean_absolute_difference_as_percent_of_the_mean_size": 11.6, "mean_absolute_difference_in_changes_between_members_as_percent_of_their_mean_size": 15.0}, "B2GP-PLYP-D3(BJ) against ωB97M-V": {"on_each_member's_sign": {"agree": 3, "disagree": 0}, "on_each_pair's_order": {"agree": 2, "disagree": 0, "too_close_to_tell": 1}, "mean_difference": 0.00333, "mean_absolute_difference_as_percent_of_the_mean_size": 7.2, "mean_absolute_difference_in_changes_between_members_as_percent_of_their_mean_size": 8.3}, "CCSD(T) against ωB97M-V": {"on_each_member's_sign": {"agree": 3, "disagree": 0}, "on_each_pair's_order": {"agree": 2, "disagree": 0, "too_close_to_tell": 1}, "mean_difference": -0.207, "mean_absolute_difference_as_percent_of_the_mean_size": 13.6, "mean_absolute_difference_in_changes_between_members_as_percent_of_their_mean_size": 4.0}}}]}